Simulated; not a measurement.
{"material": "monolayer MoTe₂ on Sn(101)", "family": "contacts to monolayer semiconductors", "design": {"channel": "MoTe2", "contact": "Sn", "face": "(101)"}, "system": "monolayer MoTe₂ on Sn(101)", "channel": "MoTe₂", "contact": "Sn", "contact_structure": "white tin", "contact_face": "(101)", "method": "One unstrained sheet on a slab of the contact, relaxed in r²SCAN+rVV10 by our DFT code, with 0.1 eV of Gaussian smearing, from a structure that the learned potential PET-MAD had chosen and relaxed. The free sheet's HSE06 band edges, with spin–orbit shifts from r²SCAN in VASP, are placed by the electrostatic potential at the sheet's innermost atoms. The values are the cells' weighted mean.", "check_against_measurements": {"summary": "Against published spectra of 18 monolayers on clean conductors (such as those of Bruix et al.), hole barriers were 0.20 eV off (root mean square, and 0.64 at worst), and the change from one channel to another 0.13 eV off, while three monolayer transistors' electron barriers (Xing et al. and Liu et al.) were 0.16 to 0.63 eV under the calculated ones. The change from one contact to another is much less sure: in those spectra it was 0.23 eV off, no better than predicting no change (0.20), and in devices, mostly of thicker flakes that were calculated as one sheet, it was 0.34 eV off against 0.42, a gain that rests on one laboratory's series, with only 5 of 14 large calculated changes measured at half their size or more. One more measured contact gave no result, as its relaxation didn't settle. A later comparison, with one spectrum each of MoSSe, WSSe, PtTe₂, phosphorene, arsenene and PbI₂ (such as that of Sakano et al.), was worse: their hole barriers were 0.38 eV off (0.73 for phosphorene), and a change of channel 0.41 eV, against 0.73 for predicting none. Beyond those, only the dichalcogenides of Mo and W, PtSe₂, InSe and GaSe were compared. The other properties, the metallic compounds and most of the other contacts weren't.", "properties": {"electron barrier": {"bar": "missed, with an error of 0.23 eV in a change of contact in spectra, against 0.20 for predicting no change, though it met the bar in devices and, over all the spectra, for a change of channel", "least_change_taken_as_resolved": "0.45 eV"}, "hole barrier": {"bar": "missed, with an error of 0.23 eV in a change of contact in spectra, against 0.20 for predicting no change, though it met the bar in devices and, over all the spectra, for a change of channel", "least_change_taken_as_resolved": "0.45 eV"}}, "failed": {"a barrier's change between two contacts, against spectra": "an error in a change of 0.23 eV, against a bar of 0.40 and 0.20 for predicting no change, though it beat that against devices"}}, "limits": "This is an ideal, clean and static contact to an undoped sheet, unlike a metal that is evaporated straight onto one. The free sheet's edges are moved rigidly, which leaves out the contact's screening of the gap and the mixing of their states. Barriers read from transistors can be far lower. Only pure Fe, Co and Ni have spin, and no charge density wave is looked for, though a contact's free top layer can relax into one. The sheet can shift one thin slab's work function by up to about 0.3 eV.", "definitions": "The electron barrier is the sheet's conduction edge less the Fermi level, and the hole barrier the Fermi level less its valence edge. The spacing is between the two facing planes of atoms. The work of separation parts the two without letting either relax.", "free_sheet": {"structure": "2H", "lattice_A": [3.539, 3.539], "ionisation_energy_eV": 5.079, "electron_affinity_eV": 3.703}, "values": {"electron_barrier_eV": 0.517, "hole_barrier_eV": 0.859, "work_function_of_slab_underside_eV": 4.168, "vacuum_level_change_on_adding_sheet_eV": 0.051, "rigid_work_of_separation_J_per_m2": 0.41, "spacing_between_outer_planes_A": 3.298}, "cells": [{"contact_thickness": "8 planes", "contact_strains": [0.0051, -0.015], "area_A2": 173.52, "weight": 0.5, "values": {"electron_barrier_eV": 0.573, "hole_barrier_eV": 0.803, "work_function_of_slab_underside_eV": 4.241, "vacuum_level_change_on_adding_sheet_eV": 0.036, "rigid_work_of_separation_J_per_m2": 0.394, "spacing_between_outer_planes_A": 3.345}, "largest_force_eV_per_A": 0.015, "structure_from_learned_potential": {"cell_A": [[-1.769, 9.194, 0.0], [-17.694, -6.129, 0.0], [0.0, 0.0, 29.617]], "symbols": ["Mo", "Te", "Te", "Mo", "Te", "Te", "Mo", "Te", "Te", "Mo", "Te", "Te", "Mo", "Te", "Te", "Mo", "Te", "Te", "Mo", "Te", "Te", "Mo", "Te", "Te", "Mo", "Te", "Te", "Mo", "Te", "Te", "Mo", "Te", "Te", "Mo", "Te", "Te", "Mo", "Te", "Te", "Mo", "Te", "Te", "Mo", "Te", "Te", "Mo", "Te", "Te", "Sn", "Sn", "Sn", "Sn", "Sn", "Sn", "Sn", "Sn", "Sn", "Sn", "Sn", "Sn", "Sn", "Sn", "Sn", "Sn", "Sn", "Sn", "Sn", "Sn", "Sn", "Sn", "Sn", "Sn", "Sn", "Sn", "Sn", "Sn", "Sn", "Sn", "Sn", "Sn", "Sn", "Sn", "Sn", "Sn", "Sn", "Sn", "Sn", "Sn", "Sn", "Sn", "Sn", "Sn", "Sn", "Sn", "Sn", "Sn", "Sn", "Sn", "Sn", "Sn", "Sn", "Sn", "Sn", "Sn", "Sn", "Sn", "Sn", "Sn", "Sn", "Sn", "Sn", "Sn", "Sn", "Sn", "Sn", "Sn", "Sn", "Sn", "Sn", "Sn"], "positions_A": [[-18.218, -3.612, 20.812], [-18.224, -1.575, 22.612], [-18.225, -1.567, 19.008], [-19.994, -0.554, 20.819], [-19.992, 1.491, 22.612], [-19.992, 1.49, 19.022], [-14.685, -3.61, 20.821], [-14.684, -1.571, 22.617], [-14.696, -1.574, 19.012], [-16.458, -0.549, 20.822], [-16.455, 1.494, 22.616], [-16.458, 1.494, 19.02], [-18.224, 2.52, 20.819], [-18.221, 4.56, 22.612], [-18.213, 4.559, 19.008], [-11.141, -3.613, 20.808], [-11.144, -1.572, 22.603], [-11.157, -1.573, 19.007], [-12.923, -0.555, 20.817], [-12.908, 1.494, 22.605], [-12.918, 1.493, 19.036], [-14.69, 2.518, 20.823], [-14.677, 4.561, 22.61], [-14.684, 4.556, 19.019], [-9.381, -0.547, 20.803], [-9.375, 1.495, 22.598], [-9.372, 1.493, 18.996], [-11.139, 2.526, 20.803], [-11.143, 4.559, 22.601], [-11.142, 4.563, 18.988], [-5.842, -0.55, 20.814], [-5.837, 1.496, 22.601], [-5.829, 1.496, 19.024], [-7.608, 2.521, 20.804], [-7.609, 4.557, 22.602], [-7.598, 4.567, 19.007], [-9.38, 5.581, 20.804], [-9.382, 7.622, 22.602], [-9.379, 7.623, 19.004], [-2.298, -0.548, 20.818], [-2.293, 1.494, 22.607], [-2.284, 1.489, 19.006], [-4.058, 2.521, 20.81], [-4.067, 4.554, 22.612], [-4.063, 4.56, 19.003], [-5.833, 5.58, 20.818], [-5.84, 7.623, 22.611], [-5.837, 7.624, 19.024], [0.137, -0.015, 15.702], [-2.61, 3.386, 15.73], [-6.342, 1.002, 15.704], [-10.028, -1.402, 15.664], [-13.84, -3.738, 15.709], [-5.344, 6.79, 15.707], [-9.081, 4.385, 15.682], [-12.84, 2.037, 15.723], [-16.594, -0.354, 15.685], [-2.431, 6.326, 15.296], [-3.438, 0.544, 15.287], [-7.103, -1.863, 15.352], [-12.696, 4.985, 15.285], [-16.41, 2.609, 15.3], [-6.152, 3.942, 15.305], [-9.941, 1.553, 15.322], [-13.664, -0.793, 15.28], [-17.391, -3.2, 15.29], [-1.47, 0.23, 12.993], [-4.222, 3.636, 12.993], [-7.958, 1.252, 12.993], [-11.693, -1.132, 12.993], [-15.428, -3.515, 12.993], [-6.975, 7.041, 12.993], [-10.71, 4.657, 12.993], [-14.446, 2.273, 12.993], [-18.181, -0.11, 12.993], [-4.099, 6.588, 12.634], [-5.082, 0.799, 12.634], [-8.817, -1.584, 12.634], [-12.552, -3.968, 12.634], [-18.057, 2.842, 12.634], [-7.834, 4.204, 12.634], [-11.57, 1.821, 12.634], [-15.305, -0.563, 12.634], [-1.346, 3.183, 12.634], [-2.94, 0.461, 10.109], [-5.692, 3.866, 10.109], [-9.428, 1.482, 10.109], [-13.163, -0.901, 10.109], [-16.898, -3.285, 10.109], [-6.675, -1.923, 10.109], [-12.18, 4.887, 10.109], [-15.916, 2.504, 10.109], [-1.957, 6.25, 10.109], [-5.569, 6.818, 9.683], [-6.552, 1.03, 9.683], [-10.287, -1.354, 9.683], [-14.022, -3.738, 9.683], [-0.064, 0.008, 9.683], [-9.304, 4.435, 9.683], [-13.04, 2.051, 9.683], [-16.775, -0.332, 9.683], [-2.816, 3.413, 9.683], [-4.41, 0.691, 7.428], [-7.162, 4.096, 7.428], [-10.898, 1.712, 7.428], [-14.633, -0.671, 7.428], [-0.674, 3.075, 7.428], [-8.145, -1.693, 7.428], [-11.881, -4.076, 7.428], [-17.386, 2.734, 7.428], [-3.427, 6.48, 7.428], [-7.039, 7.049, 7.0], [-8.022, 1.26, 7.0], [-11.757, -1.124, 7.0], [-15.492, -3.507, 7.0], [-1.534, 0.238, 7.0], [-10.774, 4.665, 7.0], [-14.51, 2.282, 7.0], [-18.245, -0.102, 7.0], [-4.286, 3.644, 7.0]]}, "structure_after_dft": {"cell_A": [[-1.769, 9.194, 0.0], [-17.694, -6.129, 0.0], [0.0, 0.0, 29.617]], "symbols": ["Mo", "Te", "Te", "Mo", "Te", "Te", "Mo", "Te", "Te", "Mo", "Te", "Te", "Mo", "Te", "Te", "Mo", "Te", "Te", "Mo", "Te", "Te", "Mo", "Te", "Te", "Mo", "Te", "Te", "Mo", "Te", "Te", "Mo", "Te", "Te", "Mo", "Te", "Te", "Mo", "Te", "Te", "Mo", "Te", "Te", "Mo", "Te", "Te", "Mo", "Te", "Te", "Sn", "Sn", "Sn", "Sn", "Sn", "Sn", "Sn", "Sn", "Sn", "Sn", "Sn", "Sn", "Sn", "Sn", "Sn", "Sn", "Sn", "Sn", "Sn", "Sn", "Sn", "Sn", "Sn", "Sn", "Sn", "Sn", "Sn", "Sn", "Sn", "Sn", "Sn", "Sn", "Sn", "Sn", "Sn", "Sn", "Sn", "Sn", "Sn", "Sn", "Sn", "Sn", "Sn", "Sn", "Sn", "Sn", "Sn", "Sn", "Sn", "Sn", "Sn", "Sn", "Sn", "Sn", "Sn", "Sn", "Sn", "Sn", "Sn", "Sn", "Sn", "Sn", "Sn", "Sn", "Sn", "Sn", "Sn", "Sn", "Sn", "Sn", "Sn", "Sn"], "positions_A": [[-18.217, -3.613, 20.832], [-18.23, -1.572, 22.632], [-18.221, -1.565, 19.036], [-19.996, -0.552, 20.834], [-19.995, 1.494, 22.628], [-19.986, 1.498, 19.041], [-14.686, -3.613, 20.847], [-14.69, -1.571, 22.643], [-14.7, -1.578, 19.044], [-16.458, -0.547, 20.846], [-16.459, 1.495, 22.643], [-16.456, 1.493, 19.044], [-18.22, 2.52, 20.84], [-18.225, 4.56, 22.637], [-18.213, 4.561, 19.035], [-11.14, -3.619, 20.828], [-11.145, -1.577, 22.624], [-11.158, -1.574, 19.033], [-12.924, -0.562, 20.842], [-12.908, 1.492, 22.625], [-12.926, 1.491, 19.061], [-14.692, 2.514, 20.848], [-14.678, 4.561, 22.634], [-14.693, 4.553, 19.048], [-9.385, -0.55, 20.824], [-9.377, 1.493, 22.62], [-9.373, 1.491, 19.022], [-11.139, 2.519, 20.822], [-11.144, 4.555, 22.623], [-11.144, 4.557, 19.011], [-5.841, -0.552, 20.836], [-5.835, 1.5, 22.62], [-5.833, 1.494, 19.051], [-7.612, 2.518, 20.827], [-7.612, 4.56, 22.623], [-7.605, 4.564, 19.037], [-9.384, 5.578, 20.827], [-9.385, 7.622, 22.623], [-9.378, 7.622, 19.036], [-2.298, -0.547, 20.832], [-2.294, 1.495, 22.626], [-2.284, 1.496, 19.027], [-4.055, 2.522, 20.829], [-4.067, 4.557, 22.631], [-4.064, 4.561, 19.023], [-5.833, 5.579, 20.836], [-5.837, 7.624, 22.628], [-5.838, 7.62, 19.044], [0.104, -0.025, 15.702], [-2.61, 3.365, 15.696], [-6.35, 0.985, 15.687], [-10.075, -1.396, 15.664], [-13.89, -3.736, 15.73], [-5.339, 6.775, 15.668], [-9.104, 4.37, 15.674], [-12.888, 2.049, 15.718], [-16.623, -0.348, 15.688], [-2.462, 6.321, 15.265], [-3.481, 0.532, 15.261], [-7.2, -1.869, 15.282], [-12.779, 5.003, 15.246], [-16.473, 2.608, 15.264], [-6.216, 3.932, 15.268], [-10.029, 1.557, 15.266], [-13.727, -0.78, 15.249], [-17.419, -3.202, 15.266], [-1.47, 0.23, 12.977], [-4.222, 3.636, 12.977], [-7.958, 1.252, 12.977], [-11.693, -1.132, 12.977], [-15.428, -3.515, 12.977], [-6.975, 7.041, 12.977], [-10.71, 4.657, 12.977], [-14.446, 2.273, 12.977], [-18.181, -0.11, 12.977], [-4.099, 6.588, 12.586], [-5.082, 0.799, 12.586], [-8.817, -1.584, 12.586], [-12.552, -3.968, 12.586], [-18.057, 2.842, 12.586], [-7.834, 4.204, 12.586], [-11.57, 1.821, 12.586], [-15.305, -0.563, 12.586], [-1.346, 3.183, 12.586], [-2.94, 0.461, 10.145], [-5.692, 3.866, 10.145], [-9.428, 1.482, 10.145], [-13.163, -0.901, 10.145], [-16.898, -3.285, 10.145], [-6.675, -1.923, 10.145], [-12.18, 4.887, 10.145], [-15.916, 2.504, 10.145], [-1.957, 6.25, 10.145], [-5.569, 6.818, 9.646], [-6.552, 1.03, 9.646], [-10.287, -1.354, 9.646], [-14.022, -3.738, 9.646], [-0.064, 0.008, 9.646], [-9.304, 4.435, 9.646], [-13.04, 2.051, 9.646], [-16.775, -0.332, 9.646], [-2.816, 3.413, 9.646], [-4.41, 0.691, 7.44], [-7.162, 4.096, 7.44], [-10.898, 1.712, 7.44], [-14.633, -0.671, 7.44], [-0.674, 3.075, 7.44], [-8.145, -1.693, 7.44], [-11.881, -4.076, 7.44], [-17.386, 2.734, 7.44], [-3.427, 6.48, 7.44], [-7.039, 7.049, 6.971], [-8.022, 1.26, 6.971], [-11.757, -1.124, 6.971], [-15.492, -3.507, 6.971], [-1.534, 0.238, 6.971], [-10.774, 4.665, 6.971], [-14.51, 2.282, 6.971], [-18.245, -0.102, 6.971], [-4.286, 3.644, 6.971]]}}, {"contact_thickness": "10 planes", "contact_strains": [0.0051, -0.015], "area_A2": 173.52, "weight": 0.5, "values": {"electron_barrier_eV": 0.462, "hole_barrier_eV": 0.914, "work_function_of_slab_underside_eV": 4.095, "vacuum_level_change_on_adding_sheet_eV": 0.067, "rigid_work_of_separation_J_per_m2": 0.427, "spacing_between_outer_planes_A": 3.25}, "largest_force_eV_per_A": 0.037, "structure_from_learned_potential": {"cell_A": [[-1.769, 9.194, 0.0], [-17.694, -6.129, 0.0], [0.0, 0.0, 32.437]], "symbols": ["Mo", "Te", "Te", "Mo", "Te", "Te", "Mo", "Te", "Te", "Mo", "Te", "Te", "Mo", "Te", "Te", "Mo", "Te", "Te", "Mo", "Te", "Te", "Mo", "Te", "Te", "Mo", "Te", "Te", "Mo", "Te", "Te", "Mo", "Te", "Te", "Mo", "Te", "Te", "Mo", "Te", "Te", "Mo", "Te", "Te", "Mo", "Te", "Te", "Mo", "Te", "Te", "Sn", "Sn", "Sn", "Sn", "Sn", "Sn", "Sn", "Sn", "Sn", "Sn", "Sn", "Sn", "Sn", "Sn", "Sn", "Sn", "Sn", "Sn", "Sn", "Sn", "Sn", "Sn", "Sn", "Sn", "Sn", "Sn", "Sn", "Sn", "Sn", "Sn", "Sn", "Sn", "Sn", "Sn", "Sn", "Sn", "Sn", "Sn", "Sn", "Sn", "Sn", "Sn", "Sn", "Sn", "Sn", "Sn", "Sn", "Sn", "Sn", "Sn", "Sn", "Sn", "Sn", "Sn", "Sn", "Sn", "Sn", "Sn", "Sn", "Sn", "Sn", "Sn", "Sn", "Sn", "Sn", "Sn", "Sn", "Sn", "Sn", "Sn", "Sn", "Sn", "Sn", "Sn", "Sn", "Sn", "Sn", "Sn", "Sn", "Sn", "Sn", "Sn", "Sn", "Sn", "Sn", "Sn", "Sn", "Sn", "Sn", "Sn"], "positions_A": [[-23.922, -2.947, 23.635], [-23.92, -0.903, 25.43], [-23.917, -0.902, 21.838], [-25.688, 0.122, 23.634], [-25.684, 2.165, 25.423], [-25.673, 2.161, 21.823], [-20.386, -2.94, 23.643], [-20.382, -0.897, 25.437], [-20.387, -0.901, 21.836], [-22.15, 0.127, 23.639], [-22.149, 2.168, 25.43], [-22.141, 2.166, 21.827], [-23.915, 3.19, 23.63], [-23.921, 5.226, 25.432], [-23.92, 5.234, 21.825], [-16.852, -2.948, 23.632], [-16.836, -0.898, 25.421], [-16.847, -0.896, 21.856], [-18.62, 0.126, 23.641], [-18.604, 2.17, 25.427], [-18.614, 2.166, 21.839], [-20.382, 3.194, 23.639], [-20.38, 5.232, 25.434], [-20.396, 5.228, 21.828], [-15.065, 0.135, 23.62], [-15.072, 2.169, 25.418], [-15.068, 2.172, 21.802], [-16.838, 3.19, 23.623], [-16.843, 5.231, 25.419], [-16.852, 5.23, 21.82], [-11.539, 0.127, 23.622], [-11.537, 2.165, 25.418], [-11.527, 2.174, 21.828], [-13.309, 3.191, 23.621], [-13.31, 5.23, 25.419], [-13.307, 5.23, 21.817], [-15.078, 6.255, 23.62], [-15.074, 8.296, 25.415], [-15.07, 8.295, 21.811], [-7.983, 0.128, 23.626], [-7.994, 2.161, 25.429], [-7.988, 2.168, 21.817], [-9.758, 3.188, 23.635], [-9.767, 5.23, 25.429], [-9.761, 5.229, 21.84], [-11.54, 6.248, 23.63], [-11.534, 8.296, 25.417], [-11.527, 8.296, 21.848], [0.012, 0.027, 18.666], [-2.765, 3.422, 18.622], [-6.453, 1.033, 18.656], [-10.175, -1.347, 18.63], [-13.887, -3.769, 18.57], [-5.489, 6.825, 18.626], [-9.187, 4.436, 18.622], [-12.94, 2.042, 18.63], [-16.67, -0.343, 18.623], [-2.592, 6.39, 18.071], [-3.568, 0.576, 18.063], [-7.301, -1.804, 18.073], [-12.751, 4.989, 18.116], [-16.575, 2.618, 18.068], [-6.299, 3.974, 18.078], [-10.046, 1.595, 18.074], [-13.788, -0.802, 18.113], [-17.553, -3.153, 18.057], [-1.47, 0.23, 15.902], [-4.222, 3.636, 15.902], [-7.958, 1.252, 15.902], [-11.693, -1.132, 15.902], [-15.428, -3.515, 15.902], [-6.975, 7.041, 15.902], [-10.71, 4.657, 15.902], [-14.446, 2.273, 15.902], [-18.181, -0.11, 15.902], [-4.099, 6.588, 15.369], [-5.082, 0.799, 15.369], [-8.817, -1.584, 15.369], [-12.552, -3.968, 15.369], [-18.057, 2.842, 15.369], [-7.834, 4.204, 15.369], [-11.57, 1.821, 15.369], [-15.305, -0.563, 15.369], [-1.346, 3.183, 15.369], [-2.94, 0.461, 13.134], [-5.692, 3.866, 13.134], [-9.428, 1.482, 13.134], [-13.163, -0.901, 13.134], [-16.898, -3.285, 13.134], [-6.675, -1.923, 13.134], [-12.18, 4.887, 13.134], [-15.916, 2.504, 13.134], [-1.957, 6.25, 13.134], [-5.569, 6.818, 12.491], [-6.552, 1.03, 12.491], [-10.287, -1.354, 12.491], [-14.022, -3.738, 12.491], [-0.064, 0.008, 12.491], [-9.304, 4.435, 12.491], [-13.04, 2.051, 12.491], [-16.775, -0.332, 12.491], [-2.816, 3.413, 12.491], [-4.41, 0.691, 10.23], [-7.162, 4.096, 10.23], [-10.898, 1.712, 10.23], [-14.633, -0.671, 10.23], [-0.674, 3.075, 10.23], [-8.145, -1.693, 10.23], [-11.881, -4.076, 10.23], [-17.386, 2.734, 10.23], [-3.427, 6.48, 10.23], [-7.039, 7.049, 9.688], [-8.022, 1.26, 9.688], [-11.757, -1.124, 9.688], [-15.492, -3.507, 9.688], [-1.534, 0.238, 9.688], [-10.774, 4.665, 9.688], [-14.51, 2.282, 9.688], [-18.245, -0.102, 9.688], [-4.286, 3.644, 9.688], [-5.88, 0.921, 7.52], [-8.632, 4.326, 7.52], [-12.368, 1.943, 7.52], [-16.103, -0.441, 7.52], [-2.144, 3.305, 7.52], [-9.615, -1.462, 7.52], [-13.351, -3.846, 7.52], [-18.856, 2.964, 7.52], [-4.897, 6.71, 7.52], [-6.739, -1.915, 7.0], [-9.492, 1.49, 7.0], [-13.227, -0.893, 7.0], [-16.962, -3.277, 7.0], [-3.004, 0.469, 7.0], [-12.244, 4.896, 7.0], [-15.979, 2.512, 7.0], [-2.021, 6.258, 7.0], [-5.756, 3.874, 7.0]]}, "structure_after_dft": {"cell_A": [[-1.769, 9.194, 0.0], [-17.694, -6.129, 0.0], [0.0, 0.0, 32.437]], "symbols": ["Mo", "Te", "Te", "Mo", "Te", "Te", "Mo", "Te", "Te", "Mo", "Te", "Te", "Mo", "Te", "Te", "Mo", "Te", "Te", "Mo", "Te", "Te", "Mo", "Te", "Te", "Mo", "Te", "Te", "Mo", "Te", "Te", "Mo", "Te", "Te", "Mo", "Te", "Te", "Mo", "Te", "Te", "Mo", "Te", "Te", "Mo", "Te", "Te", "Mo", "Te", "Te", "Sn", "Sn", "Sn", "Sn", "Sn", "Sn", "Sn", "Sn", "Sn", "Sn", "Sn", "Sn", "Sn", "Sn", "Sn", "Sn", "Sn", "Sn", "Sn", "Sn", "Sn", "Sn", "Sn", "Sn", "Sn", "Sn", "Sn", "Sn", "Sn", "Sn", "Sn", "Sn", "Sn", "Sn", "Sn", "Sn", "Sn", "Sn", "Sn", "Sn", "Sn", "Sn", "Sn", "Sn", "Sn", "Sn", "Sn", "Sn", "Sn", "Sn", "Sn", "Sn", "Sn", "Sn", "Sn", "Sn", "Sn", "Sn", "Sn", "Sn", "Sn", "Sn", "Sn", "Sn", "Sn", "Sn", "Sn", "Sn", "Sn", "Sn", "Sn", "Sn", "Sn", "Sn", "Sn", "Sn", "Sn", "Sn", "Sn", "Sn", "Sn", "Sn", "Sn", "Sn", "Sn", "Sn", "Sn", "Sn", "Sn", "Sn"], "positions_A": [[-23.922, -2.946, 23.559], [-23.927, -0.9, 25.354], [-23.913, -0.895, 21.768], [-25.69, 0.126, 23.555], [-25.687, 2.167, 25.35], [-25.671, 2.168, 21.753], [-20.382, -2.939, 23.576], [-20.386, -0.897, 25.373], [-20.389, -0.902, 21.773], [-22.149, 0.124, 23.571], [-22.15, 2.167, 25.365], [-22.136, 2.165, 21.767], [-23.911, 3.185, 23.56], [-23.925, 5.227, 25.358], [-23.912, 5.235, 21.764], [-16.851, -2.955, 23.563], [-16.835, -0.898, 25.345], [-16.858, -0.898, 21.789], [-18.625, 0.123, 23.574], [-18.6, 2.173, 25.357], [-18.621, 2.167, 21.778], [-20.381, 3.194, 23.574], [-20.382, 5.234, 25.371], [-20.399, 5.227, 21.767], [-15.066, 0.132, 23.544], [-15.066, 2.167, 25.343], [-15.071, 2.167, 21.73], [-16.83, 3.187, 23.547], [-16.839, 5.228, 25.344], [-16.855, 5.231, 21.747], [-11.543, 0.126, 23.537], [-11.536, 2.167, 25.333], [-11.531, 2.175, 21.75], [-13.31, 3.188, 23.539], [-13.312, 5.231, 25.338], [-13.312, 5.232, 21.75], [-15.083, 6.255, 23.543], [-15.071, 8.297, 25.339], [-15.079, 8.294, 21.744], [-7.978, 0.132, 23.547], [-7.995, 2.164, 25.352], [-7.982, 2.169, 21.742], [-9.754, 3.184, 23.55], [-9.769, 5.229, 25.343], [-9.76, 5.226, 21.758], [-11.54, 6.245, 23.547], [-11.534, 8.299, 25.328], [-11.527, 8.295, 21.77], [0.006, 0.008, 18.596], [-2.717, 3.408, 18.544], [-6.347, 0.982, 18.527], [-10.075, -1.408, 18.488], [-13.758, -3.834, 18.435], [-5.437, 6.792, 18.538], [-9.058, 4.389, 18.479], [-12.828, 1.946, 18.46], [-16.617, -0.367, 18.517], [-2.525, 6.349, 18.068], [-3.448, 0.538, 18.086], [-7.191, -1.861, 18.085], [-12.632, 4.901, 18.145], [-16.578, 2.591, 18.045], [-6.165, 3.923, 18.097], [-9.927, 1.536, 18.096], [-13.752, -0.884, 18.09], [-17.503, -3.179, 18.04], [-1.47, 0.23, 15.867], [-4.222, 3.636, 15.867], [-7.958, 1.252, 15.867], [-11.693, -1.132, 15.867], [-15.428, -3.515, 15.867], [-6.975, 7.041, 15.867], [-10.71, 4.657, 15.867], [-14.446, 2.273, 15.867], [-18.181, -0.11, 15.867], [-4.099, 6.588, 15.387], [-5.082, 0.799, 15.387], [-8.817, -1.584, 15.387], [-12.552, -3.968, 15.387], [-18.057, 2.842, 15.387], [-7.834, 4.204, 15.387], [-11.57, 1.821, 15.387], [-15.305, -0.563, 15.387], [-1.346, 3.183, 15.387], [-2.94, 0.461, 13.146], [-5.692, 3.866, 13.146], [-9.428, 1.482, 13.146], [-13.163, -0.901, 13.146], [-16.898, -3.285, 13.146], [-6.675, -1.923, 13.146], [-12.18, 4.887, 13.146], [-15.916, 2.504, 13.146], [-1.957, 6.25, 13.146], [-5.569, 6.818, 12.55], [-6.552, 1.03, 12.55], [-10.287, -1.354, 12.55], [-14.022, -3.738, 12.55], [-0.064, 0.008, 12.55], [-9.304, 4.435, 12.55], [-13.04, 2.051, 12.55], [-16.775, -0.332, 12.55], [-2.816, 3.413, 12.55], [-4.41, 0.691, 10.318], [-7.162, 4.096, 10.318], [-10.898, 1.712, 10.318], [-14.633, -0.671, 10.318], [-0.674, 3.075, 10.318], [-8.145, -1.693, 10.318], [-11.881, -4.076, 10.318], [-17.386, 2.734, 10.318], [-3.427, 6.48, 10.318], [-7.039, 7.049, 9.777], [-8.022, 1.26, 9.777], [-11.757, -1.124, 9.777], [-15.492, -3.507, 9.777], [-1.534, 0.238, 9.777], [-10.774, 4.665, 9.777], [-14.51, 2.282, 9.777], [-18.245, -0.102, 9.777], [-4.286, 3.644, 9.777], [-5.88, 0.921, 7.625], [-8.632, 4.326, 7.625], [-12.368, 1.943, 7.625], [-16.103, -0.441, 7.625], [-2.144, 3.305, 7.625], [-9.615, -1.462, 7.625], [-13.351, -3.846, 7.625], [-18.856, 2.964, 7.625], [-4.897, 6.71, 7.625], [-6.739, -1.915, 7.164], [-9.492, 1.49, 7.164], [-13.227, -0.893, 7.164], [-16.962, -3.277, 7.164], [-3.004, 0.469, 7.164], [-12.244, 4.896, 7.164], [-15.979, 2.512, 7.164], [-2.021, 6.258, 7.164], [-5.756, 3.874, 7.164]]}}], "run_times": ["starting structure from the learned potential PET-MAD, 2 runs (120 to 138 atoms): 37 to 48 s each on 16 vCPUs (AMD EPYC).", "r²SCAN+rVV10 relaxation in our DFT code, 2 runs (120 to 138 atoms): 545 to 764 s each on 60 vCPUs (AMD EPYC).", "r²SCAN+rVV10 single point in our DFT code, 2 runs (120 to 138 atoms): 208 to 225 s each on 60 vCPUs (AMD EPYC).", "r²SCAN+rVV10 single points on the whole and its two parts in our DFT code, 2 runs (120 to 138 atoms): 206 to 376 s each on 60 vCPUs (AMD EPYC)."]}